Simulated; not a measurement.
{"formula": "V2H", "space_group": "I4_1/amd", "property": "relaxed structure and formation energy", "method": {"name": "r²SCAN", "program": "dft", "known_error": "On compounds other than oxides and halides in our tests, it missed measured formation enthalpies by 0.06 eV per atom and volumes by 1.6% on average. Its competing phases and elements may have used any of our builds. Put on one zero, their energies agreed within 0.13 meV per atom in nine of ten, but about one magnetic run in fifty ended in another state."}, "notes": ["A learned potential took the relaxation's first steps, and DFT finished it. No distortion of lower symmetry was looked for, except any that an order of spins or orbitals brings, so the crystal may be unstable against one.", "The hull is built from a list of measured and predicted phases of these elements, in the same method. Most of those were relaxed by a learned potential and then loosely by DFT, which in a few left the potential's cell as it was.", "In our tests the cohesive energies of 22 transition metals missed by 0.4 eV per atom on average, and a compound carries its elements' errors in proportion.", "The states at the Fermi level are averaged over about 0.1 eV.", "The formation energy leaves out zero-point energy, which matters with so much hydrogen.", "The formation energy is relative to bcc V and H₂ molecules.", "A real form can lie above another if it is made at high pressure or temperature. DFT can also misrank two forms, as r²SCAN puts rutile above anatase, and hcp Co above bcc."], "caution": "Some of these results are doubtful; see the notes after them.", "structure": {"origin_choice": 2, "cell": {"a": 5.855, "c": 6.645}, "sites": [["V", "16h", 0, 0.0019, 0.7318], ["H", "8c", 0, 0, 0]], "relaxed_in": "r²SCAN", "before_relaxation": {"source": "a calculated one from the Materials Project", "space_group": "I4_1/amd", "origin_choice": 2, "cell": {"a": 5.851, "c": 6.672}, "sites": [["V", "16h", 0, 0.002, 0.7315], ["H", "8c", 0, 0, 0]]}}, "values": {"formation_energy_eV_per_atom": -0.18, "energy_above_hull_meV_per_atom": 9, "cohesive_energy_eV_per_atom": 4.07, "band_gap_eV": 0.0, "states_at_fermi_level_per_eV_per_atom": 0.71, "unenhanced_sommerfeld_coefficient_mJ_per_K2_per_mol_of_atoms": 1.67, "density_g_per_cm3": 6.0, "volume_Å3_per_atom": 9.49, "magnetic_order": "none", "dimensions_of_bonding": 3, "is_polar": false, "nearest_neighbours_Å": {"V–H": 1.78}, "neighbours": {"V": "3 H (1 at 1.78 and 2 at 2.07 Å) and 13 V at 2.52 to 3.08 Å", "H": "6 V (2 at 1.78 and 4 at 2.07 Å) [HV₆ octahedron, uneven bonds, angles 87 to 93°]"}, "lowest_mixture_of_other_formulas": [{"formula": "VH", "space_group": "Cccm", "share_of_atoms": 0.667, "formation_energy_eV_per_atom": -0.279, "structure_is_from": "OQMD"}, {"formula": "V", "share_of_atoms": 0.333}], "energy_above_that_mixture_meV_per_atom": 7}, "measured": ["Measured on VH0.5 (alloy): Sommerfeld coefficient 3.03 mJ/(K²·mol of atoms).", "Measured on VH0.5 (alloy): band gap 0 eV (a metal, no gap)."], "notes_on_the_results": {"notes": ["In a separate calculation of its elastic constants at 0 K, a strain lowered the structure's energy, so it came out mechanically unstable. These values are for it undistorted.", "Through its 3 H, V shares edges with 3 V, and corners with 9 V (V–H–V 87 to 180°).", "The crystal lies 9 meV per atom above another structure of this formula, one built by analogy with a form of Ta₂H, in space group C222. That structure has a formation energy of −0.189 eV per atom and 9.7 Å³ per atom, and is listed with 3 atoms in its primitive cell. On its own mesh of k-points, that structure's gap is zero in r²SCAN.", "The relaxed crystal is itself among the listed phases, one from the Materials Project, and the Materials Project or the COD lists a sample in its space group.", "No lower state came from starting with parallel or opposed spins."]}, "run_times": {"relaxation_and_ground_state": ["r²SCAN single point, 10 runs (12 atoms): from 6 s (7×7×7 k-mesh, light settings) to 38 s (7×7×7 k-mesh, spin-polarised, light settings) on 4 vCPUs (AMD EPYC), summing to 2.5 min.", "r²SCAN single point (12 atoms, 7×7×7 k-mesh, spin-polarised, light settings): 12 s on 16 vCPUs (AMD EPYC).", "r²SCAN relaxation, 2 runs (12 atoms): 7 s (7×7×7 k-mesh, 7 steps) and 11 s (720 k-points, 5 steps) on 16 vCPUs (AMD EPYC).", "r²SCAN single point with band energies (12 atoms, 384 k-points, bands at 194 k-points): 10 s on 16 vCPUs (AMD EPYC).", "Together these used 21 vCPU-minutes."]}}